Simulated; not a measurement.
{"title": "On GaF₃(01-12) at its fivefold site, one Ga atom takes 1 TMEDA", "sort": "ligand addition", "process": "A model of a step in thermal atomic layer etching. Materials and reagents are varied systematically, so this pair needn't be a known or workable etch.", "surface": "GaF₃(01-12) at its fivefold site. The reacting atom is one of the top Ga atoms, chosen for its low coordination. It starts with 5 F as neighbours, of which no F is terminal.", "notation": "Each energy is that of its equation's right side less the left, so it's negative where energy is released. What isn't in square brackets is a gas. TMEDA is tetramethylethylenediamine.", "series": [{"series": "On fluorides and fluorinated surfaces, a metal atom takes 1 TMEDA", "what_changes": "the surface", "here": "GaF₃(01-12) at its fivefold site"}, {"series": "On surfaces of GaF₃, a metal atom takes 1 TMEDA", "what_changes": "the face or the site", "here": "GaF₃(01-12) at its fivefold site"}, {"series": "On the fivefold site of the (01-12) face of a trifluoride of corner-sharing octahedra, a metal atom takes 1 TMEDA", "what_changes": "the compound", "here": "GaF₃"}, {"series": "On GaF₃(01-12) at its fivefold site, one Ga atom takes 1 of a neutral base", "what_changes": "the ligand", "here": "TMEDA"}], "method": {"slab": "The slab was cut from the crystal, at r²SCAN+rVV10's lattice, as a stoichiometric and nonpolar one whose ending the learned potential PET-MAD chose. Both its sides were relaxed in r²SCAN+rVV10 before its lowest atoms were held. For this record DFT relaxed all but the 56 held atoms of the slab's 192 (Ga₄₈F₁₄₄), in a periodic cell of 14.21 by 14.21 Å at 86° (2.01 nm²) that is 30 Å high.", "dft": "Plane-wave PAW DFT in our DFT code, with a cutoff of 570 eV (around which the plane waves fade out), the Γ point alone, Gaussian smearing of 0.02 eV and a dipole correction. Each gas is one molecule in a box, at the same cutoff. Structures were converged on r²SCAN+rVV10's own forces, to 0.03 eV/Å unless a doubt says otherwise, by our optimiser, in which a learned potential only chooses the next point. Each energy is then a single point with a search for lower electronic states, magnetic ones included. The values in HSE06-D3(BJ), rev-vdW-DF2, RPBE and ωB97M-V are such single points on r²SCAN+rVV10's structures, and not those methods' own minima or saddles. RPBE has no dispersion term, so can put a state that dispersion binds, as it does a large adsorbed molecule, far too high.", "search": "Each changed surface was searched with the potential PET-MAD-S 1.6, learned from r²SCAN without spin, with D3(BJ) added, in 240 to 480 relaxations from random starts, short hot dynamics, ligands placed anew and hops of anions. Only forms in which every ligand is whole and bonded to the reacting atom, and no other metal atom has moved by over 1.6 Å, were counted. Those counts include a deeper search, from new starts and with more moves of anions, for the surface without its Ga atom and 3 F. The vacancy was also searched without the limit on moves. More starts were then made from these states' forms and their relatives' (with other ligands, or more or fewer, on this slab or a like one), and most were first relaxed and ranked with a second learned potential. Such a start led DFT to the given form of [the surface without its Ga atom and 3 F, with its other metal atoms free to change sites]. This record's counts and times leave out that ranking, and the starts that weren't kept. Molecules' shapes and spins were searched with the learned potential OrbMol-v2. DFT relaxed the lowest one or few of each, and its own lowest is given. A lower form may exist.", "crystal": "The bulk crystal is GaF₃ in the space group R-3c, relaxed in r²SCAN+rVV10, with a 5×5×5 mesh of k-points."}, "known_errors": ["This sort of step hasn't been checked against measurements on surfaces.", "A search with twice the effort and another seed led DFT to a form of one of the changed surfaces over 0.1 eV lower in 11 of 46 repeated cases (by up to 1.33 eV). Those repeats were made without any deeper search. On halides, slabs with 1.5 to 2.1 times the atoms changed 12 cases' energies by 0.076 eV on average (2.1% of their mean size), and by at most 0.22. VASP, on the same structures and where it found the same total moments, changed 26 cases' energies by 0.035 eV on average (1.3% of their mean size), and by at most 0.18. A finer k-mesh changed 24 cases' energies by 0.007 eV on average (0.2% of their mean size), and by at most 0.08.", "With two or more ligands on the atom, one search alone can miss a far lower form. ", "Molecules and crystals passed our check of the changes between like cases, against measured or tabulated enthalpies, which include the vibrations that these energies lack. r²SCAN+rVV10's mean errors, with their shares of the enthalpies' mean size, were 0.17 eV (5%) for 19 sublimations of halides, 0.10 eV (9%) for 13 gaseous dimers and adducts, 0.31 eV (33%) for 9 gas reactions that each exchange two to four F for Cl (half of it from InF₃ alone) and 0.33 eV (35%) for 4 reactions that form gaseous acetylacetonates. In the first two groups its values mostly lie above the enthalpies. On r²SCAN+rVV10's structures the four shares were 4, 8, 50 and 52% in HSE06-D3(BJ); 11, 10, 39 and 46% in rev-vdW-DF2; 43, 42, 41 and 53% in RPBE; 4, 5, 35 and 24% in ωB97M-V.", "Energies are electronic ones, extrapolated to no smearing, with no zero-point, thermal or entropy terms and no spin–orbit coupling. They hold for this slab and coverage, and the slab's size wasn't varied for this case.", "These are differences between minima. No barrier was calculated, nor any decomposition of the ligands, and each gas is the one written molecule, though some would condense or form larger ones."], "values": [{"quantity": "energy to take up the last ligand", "definition": "[the starting surface] + TMEDA → [the surface with 1 TMEDA on its Ga atom]", "eV": {"r²SCAN+rVV10": -3.34, "HSE06-D3(BJ)": -2.89, "rev-vdW-DF2": -2.76, "RPBE": -0.45, "ωB97M-V": -3.3}, "agreement": "The 4 methods with dispersion agree on the sign, and span 0.58 eV, or 17% of r²SCAN+rVV10's value. RPBE, without dispersion, has the same sign as r²SCAN+rVV10."}, {"quantity": "energy for the atom to leave with its ligands", "definition": "[the surface with 1 TMEDA on its Ga atom] → [the surface without its Ga atom and 3 F] + GaF₃(TMEDA)", "eV": {"r²SCAN+rVV10": 5.73, "HSE06-D3(BJ)": 5.02, "rev-vdW-DF2": 4.47, "RPBE": 1.45, "ωB97M-V": 5.58}, "agreement": "The 4 methods with dispersion agree on the sign, and span 1.26 eV, or 22% of r²SCAN+rVV10's value. RPBE, without dispersion, has the same sign as r²SCAN+rVV10."}, {"quantity": "energy for the atom to leave as its plain halide", "definition": "[the starting surface] → [the surface without its Ga atom and 3 F] + GaF₃", "eV": {"r²SCAN+rVV10": 4.76, "HSE06-D3(BJ)": 4.23, "rev-vdW-DF2": 3.73, "RPBE": 2.28, "ωB97M-V": 4.55}, "agreement": "The 4 methods with dispersion agree on the sign, and span 1.03 eV, or 22% of r²SCAN+rVV10's value. RPBE, without dispersion, has the same sign as r²SCAN+rVV10."}, {"quantity": "energy of the whole removal from this site", "definition": "[the starting surface] + TMEDA → [the surface without its Ga atom and 3 F] + GaF₃(TMEDA)", "eV": {"r²SCAN+rVV10": 2.39, "HSE06-D3(BJ)": 2.13, "rev-vdW-DF2": 1.71, "RPBE": 1.0, "ωB97M-V": 2.28}, "agreement": "The 4 methods with dispersion agree on the sign, and span 0.68 eV, or 28% of r²SCAN+rVV10's value. RPBE, without dispersion, has the same sign as r²SCAN+rVV10."}, {"quantity": "energy of the vacancy's healing", "definition": "[the surface without its Ga atom and 3 F] → [the surface without its Ga atom and 3 F, with its other metal atoms free to change sites]", "eV": {"r²SCAN+rVV10": -1.06, "HSE06-D3(BJ)": -1.05, "rev-vdW-DF2": -1.06, "RPBE": -1.36, "ωB97M-V": -1.1}, "agreement": "The 4 methods with dispersion agree on the sign, and span 0.05 eV, or 5% of r²SCAN+rVV10's value. RPBE, without dispersion, has the same sign as r²SCAN+rVV10."}, {"quantity": "energy of the whole removal from the bulk crystal", "definition": "[one Ga atom's share of the bulk crystal] + TMEDA → GaF₃(TMEDA)", "eV": {"r²SCAN+rVV10": 0.56, "HSE06-D3(BJ)": 0.43, "rev-vdW-DF2": 0.19, "RPBE": -0.15, "ωB97M-V": 0.49}, "agreement": "The 4 methods with dispersion agree on the sign, and span 0.37 eV, or 66% of r²SCAN+rVV10's value. RPBE, without dispersion, has the opposite sign to r²SCAN+rVV10."}], "notes": ["With 1 TMEDA, 1 of the surface's own F has gone to a new site, and that state's energy includes this, on which the methods can differ much.", "The energies of leaving and removal are to the vacancy at the atom's own site. Adding the energy of healing gives them once its neighbours have moved."], "states": {"about": "All of these are r²SCAN+rVV10's, unless a key names another method. An atom's number is its place in the cell, and a bonded neighbour is any atom within about 1.3 times the sum of the covalent radii. A slab's gap and edges are those of the whole thin slab at its k-points, surface states and underside included, so they aren't the material's own. Where a molecule has no bound empty level, its LUMO is a state of its box. The dipole is the whole cell's, and is positive where its positive end is on top. Numbers differ from state to state. Positions are those of the reacting atom, its ligands and their bonded neighbours, or of the atoms around a vacancy, with the vacuum along +z.", "each": [{"state": "the starting surface", "formula": "Ga₄₈F₁₄₄", "bonded_neighbours_Å": {"Ga44": "F173 1.83, F96 1.84, F172 1.84, F171 1.85, F175 1.85"}, "bonds_that_tie_it_to_the_surface_Å": {"Ga44": [1.83, 1.84, 1.84, 1.85, 1.85]}, "bader_charges_e": {"Ga44": 2.23}, "gap_eV": {"r²SCAN+rVV10": 4.49, "HSE06-D3(BJ)": 6.03}, "band_edges_from_the_vacuum_eV": {"r²SCAN+rVV10": {"highest_filled": -10.25, "lowest_empty": -5.76}, "HSE06-D3(BJ)": {"highest_filled": -11.43, "lowest_empty": -5.4}}, "dipole_e_Å": 0.0, "positions_Å": "Ga44 1.17 7.77 14.68; F96 -0.48 7.32 15.37; F171 2.97 8.10 14.45; F172 1.01 9.45 15.44; F173 0.60 8.18 12.99; F175 1.55 5.98 14.48"}, {"state": "the surface with 1 TMEDA on its Ga atom", "formula": "Ga₄₈C₆H₁₆N₂F₁₄₄", "other_starts_relaxed_by_dft_lie_higher_by_eV": [1.06, 1.06, 1.23], "bonded_neighbours_Å": {"Ga44": "F171 1.87, F172 1.88, F96 1.89, F175 1.89, F173 1.96, N198 2.12"}, "bonds_that_tie_it_to_the_surface_Å": {"Ga44": [1.87, 1.88, 1.89, 1.89, 1.96]}, "ligands'_bonds_to_metal_atoms_Å": ["TMEDA: N193–Ga15 2.08, N198–Ga44 2.12"], "rise_from_its_starting_place_Å": 0.39, "bader_charges_e": {"Ga44": 2.15, "N193": -1.07, "N198": -1.07, "sum over the ligands": 0.46}, "gap_eV": {"r²SCAN+rVV10": 4.32, "HSE06-D3(BJ)": 5.47}, "band_edges_from_the_vacuum_eV": {"r²SCAN+rVV10": {"highest_filled": -8.5, "lowest_empty": -4.18}, "HSE06-D3(BJ)": {"highest_filled": -9.27, "lowest_empty": -3.8}}, "dipole_e_Å": 1.76, "positions_Å": "Ga15 -2.36 7.73 15.17; Ga44 1.26 7.74 15.07; F96 -0.56 7.24 15.25; F171 3.04 8.13 14.65; F172 0.87 9.57 15.25; F173 0.80 8.04 13.19; F175 1.57 5.92 14.63; N193 -2.31 8.06 17.22; C194 -2.74 6.87 18.02; C195 -3.22 9.19 17.60; C196 -0.93 8.50 17.64; C197 0.10 7.38 17.81; N198 1.43 7.69 17.18; C199 1.95 8.97 17.75; C200 2.37 6.62 17.64; H201 -3.78 6.67 17.81; H202 -2.13 6.01 17.77; H203 -2.61 7.12 19.08; H204 -2.82 10.12 17.21; H205 -3.26 9.25 18.69; H206 -4.21 9.00 17.21; H207 -1.06 9.01 18.60; H208 -0.60 9.25 16.92; H209 0.30 7.23 18.87; H210 -0.22 6.43 17.40; H211 2.92 9.18 17.32; H212 1.28 9.79 17.57; H213 2.07 8.83 18.83; H214 3.38 6.89 17.34; H215 2.34 6.58 18.73; H216 2.07 5.66 17.24"}, {"state": "TMEDA", "formula": "C₆H₁₆N₂", "bader_charges_e": {"N6": -1.03}}, {"state": "the surface without its Ga atom and 3 F", "formula": "Ga₄₇F₁₄₁", "other_starts_relaxed_by_dft_lie_higher_by_eV": [0.08, 0.1, 0.12, 0.19], "bonded_neighbours_Å": {"F170": "Ga40 1.77", "F172": "Ga44 1.72", "F95": "Ga15 1.73", "Ga47": "F180 1.72, F158 1.84, F173 1.89, F166 1.92, F76 1.93", "Ga44": "F172 1.72, F168 1.85, F169 1.89, F98 1.91, F171 1.92", "Ga45": "F179 1.72, F140 1.83, F127 1.86, F148 1.94, F167 1.97", "Ga31": "F174 1.86, F138 1.87, F141 1.90, F139 1.91, F137 1.92, F140 1.94"}, "gap_eV": {"r²SCAN+rVV10": 4.33, "HSE06-D3(BJ)": 5.87}, "dipole_e_Å": 0.64, "positions_Å": "Ga31 8.52 7.81 14.83; Ga44 1.09 4.17 14.93; Ga45 5.00 7.67 15.12; Ga47 1.45 11.27 14.92; F95 12.64 7.85 16.36; F170 0.66 8.26 12.97; F172 1.39 5.84 15.25"}, {"state": "GaF₃(TMEDA)", "formula": "GaC₆H₁₆N₂F₃", "bonded_neighbours_Å": {"Ga1": "F4 1.78, F2 1.79, F3 1.79, N10 2.15, N5 2.22"}, "bader_charges_e": {"Ga1": 2.02, "F2": -0.77, "F3": -0.77, "F4": -0.76, "N5": -1.07, "N10": -1.08}, "homo_lumo_gap_eV": {"r²SCAN+rVV10": 6.28, "HSE06-D3(BJ)": 6.71}, "positions_Å": "Ga1 7.58 10.00 8.73; F2 8.78 11.11 8.02; F3 6.57 9.49 7.34; F4 6.30 10.56 9.83; N5 8.83 9.99 10.57; C6 8.12 9.41 11.71; C7 9.21 11.37 10.88; C8 10.01 9.19 10.19; C9 9.56 7.87 9.60; N10 8.59 8.11 8.50; C11 9.30 8.26 7.21; C12 7.62 7.00 8.40; H13 7.28 10.06 11.95; H14 7.72 8.43 11.47; H15 8.78 9.32 12.58; H16 9.73 11.80 10.03; H17 9.84 11.40 11.78; H18 8.30 11.95 11.06; H19 10.66 9.01 11.05; H20 10.56 9.77 9.45; H21 10.42 7.30 9.23; H22 9.07 7.26 10.36; H23 8.57 8.53 6.45; H24 10.03 9.06 7.28; H25 9.79 7.32 6.95; H26 6.93 7.23 7.59; H27 8.14 6.06 8.21; H28 7.06 6.92 9.33"}, {"state": "GaF₃", "formula": "GaF₃", "bonded_neighbours_Å": {"Ga1": "F4 1.72, F2 1.72, F3 1.72"}, "bader_charges_e": {"Ga1": 2.07, "F4": -0.69}}, {"state": "the surface without its Ga atom and 3 F, with its other metal atoms free to change sites", "formula": "Ga₄₇F₁₄₁", "other_starts_relaxed_by_dft_lie_higher_by_eV": [0.74, 0.94, 0.95, 1.15, 1.26], "bonded_neighbours_Å": {"F172": "Ga45 1.95, Ga44 1.96", "Ga45": "F95 1.85, F170 1.86, F169 1.90, F172 1.95, F97 1.98, F96 1.99", "F169": "Ga45 1.90, Ga47 1.97", "F170": "Ga45 1.86, Ga40 1.89", "F95": "Ga45 1.85, Ga15 1.92", "Ga15": "F174 1.71, F179 1.89, F99 1.90, F177 1.91, F95 1.92", "Ga31": "F139 1.72, F138 1.84, F137 1.90, F166 1.91, F127 2.01", "Ga16": "F102 1.85, F101 1.87, F100 1.89, F177 1.90, F99 1.91, F98 1.93"}, "gap_eV": {"r²SCAN+rVV10": 4.44, "HSE06-D3(BJ)": 5.98}, "dipole_e_Å": 0.3}]}, "run_times": ["r²SCAN+rVV10 relaxation in our DFT code, with the learned potential PET-MAD choosing the steps, 16 runs (188 to 216 atoms): 59 to 882 s each on 16 vCPUs (AMD EPYC, AMD EPYC 9755, Intel Xeon).", "r²SCAN+rVV10 single point in our DFT code, with a search for lower electronic states, 16 runs (188 to 216 atoms): 98 to 528 s each on 16 vCPUs (AMD EPYC, AMD EPYC 9755, Intel Xeon).", "search for low forms with the learned potential PET-MAD and D3(BJ), 5 runs (188 to 216 atoms): 2,524 to 4,671 s each on 16 vCPUs (AMD EPYC, Intel Xeon).", "search for low forms with the learned potential PET-MAD and D3(BJ) (192 atoms): 2,441 s on 32 vCPUs (Intel Xeon).", "rev-vdW-DF2 single point in our DFT code, with a search for lower electronic states, 4 runs (188 to 216 atoms): 71 to 220 s each on 16 vCPUs (AMD EPYC, AMD EPYC 9755).", "RPBE single point in our DFT code, with a search for lower electronic states, 4 runs (188 to 216 atoms): 50 to 176 s each on 16 vCPUs (AMD EPYC, AMD EPYC 9755).", "HSE06-D3(BJ) single point in our DFT code, with a search for lower electronic states, 2 runs (188 to 192 atoms): 20 to 21 s each on one H200.", "ωB97M-V single point in our DFT code, with a search for lower electronic states (192 atoms): 58 s on one H200.", "HSE06-D3(BJ) single point in our DFT code, with a search for lower electronic states (216 atoms): 2,016 s on 16 vCPUs (Intel Xeon).", "a run of our DFT code that needed more memory (216 atoms): 2,053 s on 16 vCPUs (Intel Xeon).", "ωB97M-V single point in our DFT code, with a search for lower electronic states, 3 runs (188 to 216 atoms): 59 to 75 s each on one H100.", "search for a molecule's low forms with the learned potential OrbMol-v2, 3 runs (4 to 28 atoms): 16 to 60 s each on 8 vCPUs (AMD EPYC).", "r²SCAN+rVV10 relaxation of a molecule in our DFT code, with the learned potential OrbMol-v2 choosing the steps, 3 runs (4 to 28 atoms): 16 to 43 s each on 16 vCPUs (AMD EPYC).", "r²SCAN+rVV10 single point of a molecule in our DFT code, with a search for lower electronic states, 2 runs (4 to 24 atoms): 29 to 62 s each on 8 vCPUs (AMD EPYC).", "rev-vdW-DF2 single point of a molecule in our DFT code, with a search for lower electronic states, 2 runs (4 to 24 atoms): 20 to 32 s each on 8 vCPUs (AMD EPYC).", "RPBE single point of a molecule in our DFT code, with a search for lower electronic states, 2 runs (4 to 24 atoms): 10 to 18 s each on 8 vCPUs (AMD EPYC).", "HSE06-D3(BJ) single point of a molecule in our DFT code, with a search for lower electronic states, 2 runs (24 to 28 atoms): 10 to 14 s each on one H200.", "ωB97M-V single point of a molecule in our DFT code, with a search for lower electronic states, 2 runs (24 to 28 atoms): 22 to 26 s each on one H200.", "r²SCAN+rVV10 single point of a molecule in our DFT code, with a search for lower electronic states (28 atoms): 39 s on 16 vCPUs (AMD EPYC).", "rev-vdW-DF2 single point of a molecule in our DFT code, with a search for lower electronic states (28 atoms): 43 s on 16 vCPUs (AMD EPYC).", "RPBE single point of a molecule in our DFT code, with a search for lower electronic states (28 atoms): 25 s on 16 vCPUs (AMD EPYC).", "HSE06-D3(BJ) single point of a molecule in our DFT code, with a search for lower electronic states (4 atoms): 23 s on 8 vCPUs (AMD EPYC).", "ωB97M-V single point of a molecule in our DFT code, with a search for lower electronic states (4 atoms): 61 s on 8 vCPUs (AMD EPYC).", "HSE06-D3(BJ) single point in our DFT code, with a search for lower electronic states (188 atoms): 21 s on one H100.", "r²SCAN+rVV10 single point of the bulk crystal in our DFT code, with a search for lower electronic states (8 atoms): 5 s on 16 vCPUs (AMD EPYC).", "rev-vdW-DF2 single point of the bulk crystal in our DFT code, with a search for lower electronic states (8 atoms): 5 s on 16 vCPUs (AMD EPYC).", "RPBE single point of the bulk crystal in our DFT code, with a search for lower electronic states (8 atoms): 4 s on 16 vCPUs (AMD EPYC).", "HSE06-D3(BJ) single point of the bulk crystal in our DFT code, with a search for lower electronic states (8 atoms): 56 s on 16 vCPUs (AMD EPYC).", "ωB97M-V single point of the bulk crystal in our DFT code, with a search for lower electronic states (8 atoms): 18 s on one H200."]}